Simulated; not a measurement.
{"formula": "RbKH2Cl4", "space_group": "I422", "property": "refractive index and optical absorption", "method": {"name": "r²SCAN by independent particles, moved to HSE06's gap, without excitons, local fields, phonons or spin–orbit coupling", "program": "dft", "known_error": "In our tests on 54 crystals with direct gaps over 1.2 eV, it missed the refractive index measured below the gap by 3% on average, while Abbe numbers were about a quarter too high, and absorption near the edge was often only half the measured."}, "notes": ["The onsets rest on HSE06's gap, which is too narrow in such halides, and leave out excitons, which lower a real edge and so take back part of that error. In our tests on five, that gap lay from 1.5 eV under the measured edge of absorption to 0.3 above it.", "The remaining notes are on the crystal's structure and ground state.", "The gap of a halide in r²SCAN is typically 25 to 35% too narrow, by our tests."], "structure": {"cell": {"a": 7.017, "c": 8.114}, "sites": [["Rb", "2a", 0, 0, 0], ["K", "2b", 0, 0, 0.5], ["H", "4d", 0, 0.5, 0.25], ["Cl", "8j", 0.1568, 0.6568, 0.25]], "relaxed_in": "r²SCAN", "starting_structure": "a calculated one from the Open Quantum Materials Database"}, "values": {"refractive_index_at_long_wavelengths": 1.61, "electronic_permittivity": 2.58, "refractive_index_at_589_nm": 1.62, "refractive_index_at_589_nm_by_polarisation": {"across c": 1.66, "along c": 1.55}, "birefringence_at_long_wavelengths": 0.109, "birefringence_at_589_nm": 0.117, "abbe_number": 47, "onset_of_direct_absorption_at_1_per_μm_eV": 6.8, "onset_above_band_gap_eV": 0.03, "onset_of_direct_absorption_at_10_per_μm_eV": 7.69, "direct_absorption_at_589_nm_per_μm": 0, "efficiency_of_an_ideal_solar_cell_0.5_μm_thick_by_direct_absorption_percent": 0.0}, "ground_state": {"method": "r²SCAN", "program": "dft", "energy_above_hull_meV_per_atom": 4, "magnetic_order": "none"}, "notes_on_the_results": {"notes": ["Every transition is moved up by 0.58 eV, which makes the least direct gap 6.77 eV, as in HSE06. That is also its band gap.", "The transition across r²SCAN's least direct gap, at Γ, is allowed: its Kane energy 2|p|²/m is 5.02 eV, as a mean over polarisations (7.5 across c and 0.00 along c). That is summed over the 2 transitions within about 0.03 eV of the lowest.", "Some polarisation reaches 1 per μm at 6.78 eV, and at 7.41 eV all of them do, a spread of 0.63 eV. By axis, it is first reached at 6.78 eV across c and 7.41 eV along c.", "Up to 14 eV, the mean ε₂, smoothed by 0.1 eV, has peaks of 6.3 at 8.9 eV and 1.8 at 13.6 eV."]}, "run_times": {"this_property": ["HSE06 single point with band energies (8 atoms, 3×3×3 k-mesh, bands at 5 k-points): 7 s on 16 vCPUs (AMD EPYC).", "r²SCAN single point with independent-particle optics (8 atoms, 5×5×5 k-mesh, 64 bands, k·p interpolation between the k-points): 33 s on 4 vCPUs (Intel Xeon).", "r²SCAN single point with independent-particle optics (8 atoms, 5×5×5 k-mesh, 1 k-point for the optics, 24 empty bands): 11 s on 4 vCPUs (Intel Xeon).", "Together these used 4.8 vCPU-minutes."]}}